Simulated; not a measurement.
{"formula": "Sr2Ru2P2N", "space_group": "C2/m", "property": "Mössbauer parameters", "of": {"nucleus": "99Ru"}, "method": {"name": "r²SCAN", "program": "dft", "known_error": "In our tests its isomer shifts missed 11 measured ones by 0.06 mm/s on average, of a range of 1.9."}, "notes": ["The parameters are for atoms at rest. Velocities are for the γ ray of 89.4 keV. The coupling is eQVzz, for the excited level's tabulated quadrupole moment Q of +231 mb (Stone, IAEA, INDC(NDS)-0833, 2021).", "The isomer shift is against Ru metal, from the density at the nucleus by a straight line that is fitted to the measured shifts of 11 sites. Four of those are complex ions, which we calculated in salts of our own choice. We haven't compared this nucleus's calculated couplings with measured ones.", "Where the asymmetry is near 1, the signs and Vzz's axis say little."], "values": {"sites": {"Ru": {"isomer_shift_mm_per_s": -0.24, "quadrupole_coupling_mm_per_s": 0.14, "Vzz_1e21_V_per_m2": 1.75, "asymmetry": 0.83, "Vzz_axis": "at 26° to its shortest bond (to N)"}}}, "structure": {"cell": {"a": 11.395, "b": 3.885, "c": 7.064, "beta": 123.72}, "sites": [["Sr", "4i", 0.4381, 0, 0.6868], ["Ru", "4i", 0.1872, 0, 0.0682], ["P", "4i", 0.1912, 0, 0.7411], ["N", "2a", 0, 0, 0]], "relaxed_in": "r²SCAN", "starting_structure": "a calculated one from the Alexandria database"}, "ground_state": {"method": "r²SCAN", "program": "dft", "energy_above_hull_meV_per_atom": 84, "magnetic_order": "none"}, "notes_on_the_results": {"notes": ["By Löwdin's projections, Ru's d orbitals hold 7.25 electrons, and dxy + dx²−y² − (dxz + dyz)/2 − dz² is +0.21, with z along the axis of Vzz. These counts move charge from anions to cations, so they compare only between sites with like neighbours, and to about 0.03 electron. A positive imbalance makes Vzz more positive, but uneven p orbitals, which aren't counted, often outweigh it."]}, "run_times": {"this_property": ["r²SCAN single point with electric field gradients, 2 runs (7 atoms): 10 s (1,536 k-points) and 21 s (3,267 k-points) on 16 vCPUs (AMD EPYC).", "r²SCAN single point (7 atoms, 720 k-points): 9 s on 16 vCPUs (AMD EPYC).", "Together these used 11 vCPU-minutes."]}}